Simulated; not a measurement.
{"formula": "La3NBr6", "space_group": "Pbca", "property": "orbital make-up of the electronic states", "method": {"name": "r²SCAN+rVV10, with Löwdin's projections of the states", "program": "our DFT code", "known_error": "In our tests on 61 crystals, our DFT code and VASP agreed within 0.05 eV on a centre and 1 point on a share nine times in ten, but another choice of orbitals often changes a share by 10 to 60% of itself, and typically moves a centre by 0.1 eV, or by 0.3 for an early metal's d and 0.7 for a metal's p."}, "notes": ["Our DFT code projects the states on free atoms' orbitals, made orthogonal by Löwdin's method, and our own script averages over energy, so counts and shares are approximate.", "A shell's centre is the mean energy of the middle 80% of its filled states, over all its element's atoms, and its marks are the means around their 10% and 90% points. Its count includes its share of the bonds, so a formally empty shell has one too.", "What a shell has below the lowest energy that is counted, as in the 2s bands of N, O and F, is left out, so its count can be short.", "Energies are from the valence-band top, and states are counted down to −12 eV. A shell may have gaps between its marks, so its centre is a mean and needn't be a level. Weight in a distant band can pull a mark far out, and the centre too.", "The shares of the highest filled and the lowest empty state are means over any states that are degenerate with them. Those within 0.3 eV can differ, since a flatter band nearby can outweigh that state.", "The rest of the states lies in shells that aren't named, such as most elements' outer s, or in no orbital, as between the atoms. Most metals' empty p shells aren't projected on, so their neighbours' counts and shares take in part of that weight.", "The d shell of La is wide enough to take in part of the neighbours' states, so its weight in the filled states can be too high.", "The f shell of La is empty in the free atom, so its count is mixed in from other states, and its weight in the filled states depends much on the projection.", "r²SCAN puts the empty f levels of La too low, so their share of the lowest empty states can be too high.", "These states are calculated without spin–orbit coupling, which would split Br 4p.", "The remaining notes are on the crystal's structure and ground state.", "The gap of a halide in r²SCAN+rVV10 is typically 25 to 35% too narrow, by our tests."], "structure": {"cell": {"a": 11.222, "b": 11.807, "c": 17.137}, "sites": [["La", "8c", 0.01, 0.2187, 0.0504], ["La", "8c", 0.1368, 0.0206, 0.4407], ["La", "8c", 0.1549, 0.0385, 0.6734], ["N", "8c", 0.0491, 0.0918, 0.5599], ["Br", "8c", 0.035, 0.6874, 0.1247], ["Br", "8c", 0.1041, 0.5887, 0.7744], ["Br", "8c", 0.1306, 0.5611, 0.3383], ["Br", "8c", 0.1403, 0.5318, 0.5545], ["Br", "8c", 0.1653, 0.2101, 0.1914], ["Br", "8c", 0.2429, 0.2163, 0.9531]], "relaxed_in": "r²SCAN+rVV10", "starting_structure": "a calculated one from the Materials Project"}, "values": {"filled_shells": {"La 5d": {"electrons_per_atom": 1.4, "centre_eV": -2.12, "lower_mark_eV": -4.9, "upper_mark_eV": -0.5}, "La 4f": {"electrons_per_atom": 0.2, "centre_eV": -1.06, "lower_mark_eV": -3.2, "upper_mark_eV": -0.2}, "N 2p": {"electrons_per_atom": 3.9, "centre_eV": -0.63, "lower_mark_eV": -1.9, "upper_mark_eV": -0.2}, "Br 4p": {"electrons_per_atom": 5.3, "centre_eV": -2.05, "lower_mark_eV": -3.3, "upper_mark_eV": -0.8}}, "shares_within_0.3_eV_of_the_valence_band_top_percent": {"N 2p": 47, "Br 4p": 34, "La 5d": 9, "La 4f": 6, "the rest": 3}, "shares_within_0.3_eV_of_the_conduction_band_bottom_percent": {"La 4f": 59, "La 5d": 34, "Br 4p": 2, "the rest": 4}, "shares_of_the_highest_filled_state_percent": {"N 2p": 42, "Br 4p": 41, "La 5d": 7, "La 4f": 6, "the rest": 3}, "shares_of_the_lowest_empty_state_percent": {"La 5d": 48, "La 4f": 42, "Br 4p": 4, "N 2p": 1, "the rest": 6}}, "ground_state": {"method": "r²SCAN+rVV10", "program": "our DFT code", "energy_above_hull_meV_per_atom": 0, "magnetic_order": "none"}, "run_times": {"this_property": ["Our DFT code, r²SCAN+rVV10 single point with density of states (80 atoms, 3×3×3 k-mesh, 100-point k-mesh for the density of states): 17 min on 16 vCPUs (Intel Xeon)."]}}